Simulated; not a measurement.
{"formula": "Ba2PtZn", "space_group": "Amm2", "property": "optical response and colour of a metal", "method": {"name": "r²SCAN", "program": "dft", "known_error": "In our tests on 21 metals, its reflectance near 633 nm missed the measured one by 4 percentage points in the median, but by 19 to 28 in copper, TiN and AuAl₂, and in an earlier test by 38 in VN."}, "notes": ["The spectrum is that of independent particles, without local fields or spin–orbit coupling. The free electrons' damping isn't calculated, but taken as 0.1 eV. The transitions between bands are smeared by 0.1 eV, and their lifetimes, which would smooth peaks and dips, are left out.", "A reflectance is a flat surface's at normal incidence, and the colour is that of its mirror reflection in daylight. They and ε are means over polarisations. The film is free-standing and has that mean ε, and the sunlight is AM1.5G. The sphere is far smaller than the wavelength, and a value for a range is a mean over photon energy. The dip is the lowest clear local minimum from 390 to 750 nm, and its place is only rough.", "The lowest plasmon is taken as the first energy at which ε₁ rises through zero with an ε₂ under 2, or under 5 if that zero is sharp. The strongest peak of energy loss can lie far higher."], "values": {"unscreened_plasma_energy_of_free_electrons_eV": 3.07, "least_unscreened_plasma_energy_over_polarisations_eV": 2.52, "polarisation_of_plasmon_and_onset": "along a", "lowest_plasmon_eV": 6.27, "interband_onset_eV": null, "reflectance_percent": {"450 nm": 39, "550 nm": 43, "633 nm": 57, "650 nm": 57}, "permittivity_at_633_nm": {"ε1": -6.4, "ε2": 12}, "dip_in_reflectance": {"wavelength_nm": 400, "reflectance_percent": 36}, "interband_ε2": {"0.5 eV": 39, "0.75 eV": 33, "1 eV": 22, "1.25 eV": 18, "1.5 eV": 16, "2 eV": 11, "3 eV": 6.3, "5 eV": 3.4}, "plasmonic_quality_−ε1/ε2_at_633_nm": 0.52, "colour_CIELAB": {"L*": 74, "a*": 9, "b*": 8, "C*": 12}, "sunlight_absorbed_by_an_opaque_piece_percent": 48, "daylight_through_a_10_nm_film_percent": 45, "width_of_hyperbolic_range_eV": 0.0, "absorption_of_a_small_sphere_in_water_um2_per_um3": {"400 to 700 nm": 26, "700 to 1350 nm": 8.0}, "mean_interband_ε2_from_800_to_2500_nm": 25}, "structure": {"cell": {"a": 4.572, "b": 4.652, "c": 12.389}, "sites": [["Ba", "2a", 0, 0, 0], ["Ba", "2b", 0.5, 0, 0.2762], ["Pt", "2a", 0, 0, 0.6854], ["Zn", "2b", 0.5, 0, 0.5863]], "relaxed_in": "r²SCAN", "starting_structure": "a calculated one from the Alexandria database"}, "ground_state": {"method": "r²SCAN", "program": "dft", "energy_above_hull_meV_per_atom": 43, "magnetic_order": "none"}, "notes_on_the_results": {"notes": ["The free electrons' plasma energy is 3.07 eV (3.5 along a, 3.1 along b and 2.5 along c). The plasmon is given for light polarised along a, where the crystal conducts best. With the transitions between bands, the lowest plasmon lies at 6.27 eV, where that polarisation's ε₁ rises through zero and ε₂, with the free electrons' part, is 1.5. By axis, the lowest plasmons are: 6.27 eV along a, none under 8 eV (a zero at 1.47 eV is too damped) along b and 6.48 eV (a zero at 0.49 eV is too damped) along c.", "Up to 8 eV, the mean ε₂ of the transitions between bands has a local peak of 7.9 at 3.3 eV. For light polarised along a, the ε₂ of the transitions between bands is already over 1 at 0.3 eV, the lowest energy that is looked at, so no onset is given. A clear window, in which it stays under 1 just above the plasmon, is looked for only where the plasmon lies under 5 eV.", "At 633 nm, by axis, ε is −11 + 18i along a, −4.4 + 9.3i along b and −3.7 + 9.2i along c. Depending on the polarisation, it reflects 66% along a, 53% along b and 51% along c, a contrast of 15 points.", "Between 0.5 and 5 eV, a small sphere of it in water absorbs with its most prominent peak at 2.22 eV, where its cross-section for each volume is 30 μm² per μm³ and ε is −1.4 + 5.1i for the polarisation that absorbs most. By 5 eV that cross-section has risen further, to 120. The sphere's plasmon needs ε₁ near −3.5 and a small ε₂.", "From 2.27 eV to 3.74 eV, ε₁ is negative for one polarisation and positive for another, and that is the widest of several such stretches. But to count as hyperbolic it has to be larger in size than ε₂ in both, and no such range is 0.05 eV wide. Within that stretch it comes nearest at 2.68 eV, where ε is −5.7 + 8.0i along a, 2.7 + 6.0i along b and 1.9 + 6.3i along c.", "The remaining notes are on the crystal's structure and ground state.", "The crystal lies 43 meV per atom above another structure of this formula, one from Alexandria in space group R3m."]}, "run_times": {"this_property": ["r²SCAN single point with independent-particle optics (4 atoms, 480 k-points, 240-point k-mesh for the optics, 77 bands, k·p interpolation between the k-points): 97 s on 4 vCPUs (Intel Xeon)."]}}